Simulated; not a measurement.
{"formula": "Sr3Pd7Sn2", "space_group": "R-3m", "property": "relaxed structure and formation energy", "method": {"name": "r²SCAN", "program": "dft", "known_error": "On alloys and other crystals with few anions or none in our tests, it missed measured formation enthalpies by 0.05 eV per atom and volumes by 1.5% on average. Its competing phases and elements may have used any of our builds. Put on one zero, their energies agreed within 0.13 meV per atom in nine of ten, but about one magnetic run in fifty ended in another state."}, "notes": ["A learned potential took the relaxation's first steps, and DFT finished it. No distortion of lower symmetry was looked for, except any that an order of spins or orbitals brings, so the crystal may be unstable against one.", "The values with spin–orbit coupling rest on a further run, with no atom moved. All the others leave it out.", "The hull is built from a list of measured and predicted phases of these elements, in the same method. Most of those were relaxed by a learned potential and then loosely by DFT, which in a few left the potential's cell as it was.", "In our tests the cohesive energies of 22 transition metals missed by 0.4 eV per atom on average, and a compound carries its elements' errors in proportion.", "The states at the Fermi level are averaged over about 0.1 eV.", "A label such as Sr1 counts that element's sites, in the structure's order.", "The formation energy is relative to fcc Sr (ferromagnetic in r²SCAN, unlike the real metal; the moments lower that metal by about 8 meV per Sr atom), fcc Pd (ferromagnetic in r²SCAN, unlike the real metal; the moments lower that metal by about 10 meV per Pd atom) and grey Sn.", "Our list of phases has no other structure of this formula, so none was compared.", "r²SCAN puts grey tin, the reference for Sn, about 0.1 eV per atom too far below white tin, the metal (against the real difference in Mehl et al., arXiv:2010.07168). So a metal's formation energy can be about 0.1 eV too high for each Sn atom, as our fit to measured intermetallics also finds, with a wide scatter. That changes its energy above the hull only where elemental Sn is a competing phase."], "structure": {"cell": {"a": 5.796, "c": 25.885}, "sites": [["Sr", "3a", 0, 0, 0], ["Sr", "6c", 0, 0, 0.1406], ["Pd", "3b", 0, 0, 0.5], ["Pd", "18h", 0.1657, 0.8343, 0.4144], ["Sn", "6c", 0, 0, 0.3323]], "relaxed_in": "r²SCAN", "before_relaxation": {"source": "a calculated one from the Alexandria database", "space_group": "R-3m", "cell": {"a": 5.849, "c": 26.084}, "sites": [["Sr", "3a", 0, 0, 0], ["Sr", "6c", 0, 0, 0.1406], ["Pd", "3b", 0, 0, 0.5], ["Pd", "18h", 0.1661, 0.8339, 0.4145], ["Sn", "6c", 0, 0, 0.3326]]}}, "values": {"formation_energy_eV_per_atom": -0.647, "energy_above_hull_meV_per_atom": 48, "cohesive_energy_eV_per_atom": 4.03, "band_gap_eV": 0.0, "states_at_fermi_level_per_eV_per_atom": 0.41, "unenhanced_sommerfeld_coefficient_mJ_per_K2_per_mol_of_atoms": 0.96, "density_g_per_cm3": 8.24, "volume_Å3_per_atom": 20.92, "magnetic_order": "none", "formation_energy_with_spin_orbit_eV_per_atom": -0.643, "band_gap_with_spin_orbit_eV": 0.0, "states_at_fermi_level_with_spin_orbit_per_eV_per_atom": 0.41, "dimensions_of_bonding": 3, "is_polar": false, "nearest_neighbours_Å": {"Pd–Sn": 2.67, "Pd–Pd": 2.77, "Sr–Pd": 3.28, "Sr–Sn": 3.35}, "neighbours": {"Sr1": "6 Sn at 3.35 Å, 12 Pd at 3.58 Å and 2 Sr at 3.64 Å", "Sr2": "12 Pd (6 at 3.28, 3 at 3.34 and 3 at 3.41 Å) and 4 Sr (3 at 3.61 and 1 at 3.64 Å)", "Pd1": "6 Pd at 2.77 Å and 6 Sr at 3.41 Å [icosahedron]", "Pd2": "2 Sn at 2.67 and 2.70 Å, 5 Pd (1 at 2.77, 2 at 2.88 and 2 at 2.91 Å) and 5 Sr (2 at 3.28, 1 at 3.34 and 2 at 3.58 Å)", "Sn": "6 Pd (3 at 2.67 and 3 at 2.70 Å), 3 Sr at 3.35 Å and 3 Sn at 3.35 Å"}, "lowest_mixture_of_other_formulas": [{"formula": "SrPd2Sn", "space_group": "Pnma", "share_of_atoms": 0.467, "formation_energy_eV_per_atom": -0.744, "structure_is_from": "Alexandria"}, {"formula": "SrPd2", "space_group": "Fd-3m", "share_of_atoms": 0.3, "formation_energy_eV_per_atom": -0.661, "structure_is_from": "the Materials Project"}, {"formula": "Sr2Pd9Sn3", "space_group": "Cmcm", "share_of_atoms": 0.233, "formation_energy_eV_per_atom": -0.64, "structure_is_by_analogy": true}], "energy_above_that_mixture_meV_per_atom": 48}, "notes_on_the_results": {"notes": ["The relaxed crystal is itself among the listed phases, one from Alexandria.", "No lower state came from starting with parallel spins."]}, "run_times": {"relaxation_and_ground_state": ["The learned potential PET-MAD, first guess at the structure, which DFT may not use (12 atoms): 15 s on 4 vCPUs (AMD EPYC).", "r²SCAN single point, 5 runs (12 atoms): from 14 s (49 k-points, spin-polarised) to 29 s (196 k-points, spin-polarised, light settings) on 4 vCPUs (Intel Xeon), summing to 1.8 min.", "r²SCAN relaxation (12 atoms, 196 k-points, 6 steps): 38 s on 16 vCPUs (Intel Xeon).", "r²SCAN single point with band energies (12 atoms, 196 k-points, bands at 98 k-points): 17 s on 16 vCPUs (Intel Xeon).", "r²SCAN single point with density of states (12 atoms, 108 k-points, 864-point k-mesh for the density of states): 13 s on 16 vCPUs (Intel Xeon).", "r²SCAN+SOC single point with density of states (12 atoms, 108 k-points, 864-point k-mesh for the density of states): 63 s on 16 vCPUs (Intel Xeon).", "Together these used 43 vCPU-minutes."]}}